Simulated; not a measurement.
{"formula": "Ba3AlAs3", "space_group": "Cmce", "property": "surface energy and band edges", "of": {"face": "(2 0 1)", "termination": "Ba, with As at 0.40 Å, Ba at 2.07 Å, As at 2.28 Å, Al at 2.51 Å, Ba at 2.60 Å, As at 3.07 Å and Ba at 3.98 Å beneath it as cut"}, "method": {"name": "r²SCAN+rVV10 on a slab, with HSE06 for the band edges that are marked so", "program": "dft", "known_error": "In our tests on ten faces, ionisation energies were on average 0.4 eV off in HSE06 and 0.8 in r²SCAN, and up to 1.1 and 1.7 too low (MgO), and seven faces' affinities 0.3 and 0.4 eV off on average, and up to 0.9 and 1.2; the surface energy is untested."}, "notes": ["The band edges are the crystal's own, and leave out the face's states in the gap.", "The cut isn't flat, but goes round some atoms.", "The cut breaks 12.3 Ba–As (3.34 to 3.37 Å) bonds per nm², for the two new faces together.", "The slab is bare and stoichiometric. A learned potential (PET-OMat) chose its cut and starting positions, from which r²SCAN+rVV10 relaxed it, with its middle held. A reconstruction may have been missed."], "caution": "The crystal's structure or ground state is in some doubt; see the notes after the results.", "structure": {"cell": {"a": 19.843, "b": 6.876, "c": 13.301}, "sites": [["Ba", "8f", 0, 0.1682, 0.1538], ["Ba", "16g", 0.1756, 0.1862, 0.87], ["Al", "8d", 0.4173, 0, 0], ["As", "8f", 0, 0.2043, 0.4046], ["As", "16g", 0.1564, 0.19, 0.6181]], "relaxed_in": "r²SCAN+rVV10", "starting_structure": "a measured one from the Crystallography Open Database", "slab": {"atoms": 84, "thickness_A": 23.9, "surface_cell": {"a": 6.88, "b": 16.95, "gamma": 78.3}}}, "values": {"surface_energy_J_per_m2": 0.69, "ionisation_energy_eV": 2.97, "electron_affinity_eV": 2.07, "ionisation_energy_hse06_eV": 3.14, "electron_affinity_hse06_eV": 1.89, "gap_at_face_eV": 0.78, "filled_surface_states_above_valence_top_eV": 0.12, "tensile_surface_stress_averaged_over_directions_N_per_m": 0.6, "outer_atoms_move_out_from_slab_middle_A": {"Ba": -0.24}}, "ground_state": {"method": "r²SCAN+rVV10", "program": "dft", "energy_above_hull_meV_per_atom": 0, "magnetic_order": "none"}, "notes_on_the_results": {"notes": ["The remaining notes are on the crystal's structure and ground state.", "Learned potentials relaxed some other structures of this formula and put them higher, and DFT didn't calculate them, so one may still be lower.", "At its size, the gap in r²SCAN+rVV10 is typically 20 to 40% too narrow, by our tests, and can be under half the real one."]}, "run_times": {"this_property": ["The learned potential PET-OMat, first guess at the structure, which DFT may not use (28 atoms): 10 s on 4 vCPUs (AMD EPYC).", "The learned potential PET-OMat, screening and relaxations of candidate slabs, 4 runs: from 57 s (at most 128 atoms, 1 face) to 6.6 min (at most 128 atoms, 13 faces) on 16 vCPUs, summing to 13 min.", "r²SCAN+rVV10 relaxation in a fixed cell (28 atoms, 16 k-points, cell with vacuum, 5 steps): 5 s on one H100 GPU.", "r²SCAN+rVV10 single point, 3 runs (28 atoms): from 51 s (45 k-points) to 1.8 min (60 k-points) on 4 vCPUs, summing to 4.0 min.", "r²SCAN+rVV10 relaxation in a fixed cell, 5 runs (cell with vacuum): from 53 s (84 atoms, 8 k-points, 2 steps) to 3.5 min (84 atoms, 8 k-points, 5 steps) on 16 vCPUs (AMD EPYC), summing to 8.5 min.", "r²SCAN+rVV10 single point, 9 runs: from 11 s (28 atoms, 9 k-points, cell with vacuum) to 2.5 min (84 atoms, 10 k-points, cell with vacuum) on 16 vCPUs (AMD EPYC), summing to 8.0 min.", "r²SCAN+rVV10 single point with band energies, 5 runs: from 13 s (28 atoms, 24 k-points, bands at 1 k-point) to 5.1 min (84 atoms, 10 k-points, bands at 15 k-points, cell with vacuum) on 16 vCPUs (AMD EPYC), summing to 10 min.", "HSE06 single point (28 atoms, 12 k-points): 29 s on 32 vCPUs (AMD EPYC).", "HSE06 single point, 3 runs (cell with vacuum): from 2.2 min (28 atoms, 9 k-points) to 4.0 min (56 atoms, 6 k-points) on 16 vCPUs (AMD EPYC), summing to 10 min.", "Together these used 14 vCPU-hours and 5 s of an H100.", "These runs were for 3 cuts of its faces together."]}}